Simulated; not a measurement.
{"material": "amorphous SiO₂/largely crystalline HfO₂ with an oxide layer of 75% La and 25% Rb", "family": "dipole layers between amorphous silica and largely crystalline hafnia", "design": {"dopant": "Rb", "codopant": "La", "share": 75}, "added_cations_1e14_per_cm2": {"La": 5.44, "Rb": 1.81}, "method": "Learned potentials made this structure. NEP89 quenched the two films, and PET-MAD relaxed them, and then, with every mass set to 25 u, melted the middle of the stack at 5000 K, held it at 3200 K for 4.5 ps, cooled it to 1400 K in 9 ps and then to 100 K, and relaxed it. r²SCAN at 500 eV (PAW, Γ point, dipole correction) then relaxed it for up to 12 steps, towards 0.12 eV/Å. Atoms tagged 0 stayed where the potentials put them, and those tagged 2 moved as one body. The undoped stacks' and crystalline oxides' values were calculated beforehand in the DFT code, with the same PAW files. A threshold shift is the vacuum step of a blank, which is the same stack with a layer of HfO₂, less this stack's.", "check_against_measurements": "This method missed its check: for six elements, differences between mean shifts were 0.32 V off, where 0.25 was allowed and predicting no change gives 0.44. That supports a large change's direction, and not its size. The other quantities are unchecked. No measured shift was compared for Rb.", "limits": "There is no silicon channel, gate metal or fixed charge, and the layer was put at the interface by hand. The potentials have no explicit long-range electrostatics. PET-MAD's energies favour large dipoles more than r²SCAN's do, so it probably exaggerates differences between layers. The slab's free faces can set its gap. The melt's height is fixed by an assumed volume for each oxide, which the added thickness mostly repeats.", "note": "This is one small glass. Its step scatters from glass to glass by 0.6 to 1.2 V, depending on the layer, so only the mean of many is a prediction. A state's shares are as the DFT code divides it among the atoms, and another division would give other shares.", "zero_of_the_shifts": "The blank only adds HfO₂ to HfO₂, which should shift nothing, yet its vacuum step lies 0.26 ± 0.05 V from that of the stack with no layer, for an unknown cause. So the zero of these shifts is unsure by about that much, and those from the blank were mostly more negative than the measured ones.", "threshold_shift_of_all_cells_V": {"mean": -1.153, "standard_error": 0.085, "cells": 126, "mean_from_the_stack_with_no_layer": -0.885}, "r2SCAN": {"vacuum_step_hafnia_less_silica_eV": -0.41, "slab_gap_eV": 4.059, "highest_filled_state_shares": {"O": 0.94, "Si": 0.0, "Hf": 0.03, "La": 0.02, "Rb": 0.01}, "lowest_empty_state_shares": {"O": 0.54, "Si": 0.08, "Hf": 0.05, "La": 0.24, "Rb": 0.08}, "threshold_shift_V": -0.761, "largest_force_left_eV_per_angstrom": 0.081, "dopants": {"La": {"effective_coordination_number": 5.09, "oxygen_bond_angstrom": 2.406, "share_of_its_oxygens_on_Si": 0.36, "share_of_its_oxygens_on_Hf": 0.64}, "Rb": {"effective_coordination_number": 4.82, "oxygen_bond_angstrom": 2.942, "share_of_its_oxygens_on_Si": 0.67, "share_of_its_oxygens_on_Hf": 0.5}}, "Si_O_Si_bridges": 44, "oxygens_on_one_Si": 8, "O_O_bonds": 0}, "structure_from_the_learned_potentials": {"cell_angstrom": [10.5, 10.5, 29.0], "elements": "O O O O O Si Si O O O O O O O Si O O Si O O O Si Si Si Si O O Si O O O Si O Si O O O O O O O Si O O O Si O Si O O Si Si O O Si O Si O O Si Si O O O Si O Si O O Si O Si Hf Hf Hf Hf Hf O O O O Hf O O Hf O Hf Hf Hf O O O O Hf O Hf O O O O O O O O O O O O O O O Hf Hf O Hf O Hf O O O Hf O Hf O O O O Hf O Hf O Hf Hf Hf O O O O O O O O O Hf O La O La O O La O O La O Rb Rb O La La O O", "tags": "111011110011111000011110100010110000011011011000010000010010110001100001212121212122212122111222111222212211211212212212111122111111212212212211111111111111111111", "positions_angstrom": [[4.586, 7.183, 13.732], [2.37, 7.528, 10.248], [2.156, 4.855, 9.91], [6.349, 4.383, 5.596], [7.032, 8.85, 9.248], [4.328, 5.81, 12.952], [1.91, 6.117, 10.945], [5.46, 5.878, 11.689], [3.03, 7.819, 5.948], [0.044, 4.913, 8.326], [10.094, 0.377, 9.784], [6.396, 3.175, 12.656], [7.987, 9.632, 11.594], [1.826, 5.484, 15.039], [1.387, 1.896, 12.825], [4.617, 9.996, 6.116], [5.6, 1.878, 5.602], [1.66, 4.864, 8.382], [2.139, 3.711, 7.35], [2.78, 1.452, 12.135], [7.638, 4.577, 10.844], [2.682, 4.148, 14.75], [2.465, 8.817, 9.276], [7.954, 4.515, 5.86], [6.751, 5.903, 10.657], [3.749, 8.804, 8.297], [10.024, 2.492, 7.282], [2.183, 3.877, 5.729], [6.221, 2.72, 9.948], [4.959, 3.397, 7.675], [0.342, 2.155, 11.606], [7.105, 3.048, 11.252], [3.728, 3.622, 5.299], [8.817, 10.15, 5.996], [9.662, 0.844, 5.264], [1.021, 2.878, 5.134], [1.15, 9.013, 8.294], [4.784, 10.474, 11.601], [6.394, 6.368, 9.126], [2.187, 6.271, 7.787], [2.917, 5.846, 12.176], [3.55, 0.71, 10.902], [5.723, 0.973, 8.074], [9.568, 8.372, 9.715], [2.533, 10.096, 10.264], [6.803, 7.678, 8.147], [1.872, 5.429, 5.321], [10.202, 9.527, 8.778], [5.679, 7.827, 6.978], [1.72, 3.322, 13.612], [5.149, 3.364, 6.047], [10.038, 2.383, 5.654], [9.385, 9.998, 7.497], [8.171, 4.303, 7.475], [5.798, 0.552, 6.492], [3.847, 1.796, 9.709], [9.48, 3.697, 8.223], [8.848, 3.365, 5.114], [8.266, 1.847, 11.414], [4.233, 8.568, 6.783], [8.147, 8.567, 10.446], [9.392, 3.006, 9.633], [7.244, 10.468, 6.113], [8.555, 5.945, 5.343], [9.135, 7.288, 6.063], [4.134, 4.524, 13.989], [5.15, 2.263, 8.855], [8.223, 7.359, 7.422], [0.26, 7.228, 6.24], [1.817, 6.752, 6.276], [8.934, 8.699, 5.261], [9.678, 1.738, 10.566], [0.953, 1.388, 23.45], [7.998, 3.238, 18.388], [3.547, 3.138, 22.365], [10.199, 8.382, 19.781], [8.795, 6.638, 22.342], [9.268, 0.114, 15.884], [2.431, 4.887, 22.07], [9.167, 4.992, 18.228], [7.676, 4.889, 22.057], [7.474, 3.254, 14.463], [4.918, 3.142, 23.839], [7.36, 10.132, 23.875], [6.212, 1.387, 23.461], [3.672, 10.156, 20.244], [3.548, 6.64, 22.362], [0.102, 4.871, 19.645], [8.793, 10.138, 22.341], [2.104, 3.136, 23.886], [6.662, 4.634, 18.901], [7.789, 5.317, 14.062], [1.196, 4.512, 17.903], [6.212, 4.888, 23.459], [10.162, 3.138, 23.817], [0.957, 4.886, 23.452], [3.685, 8.394, 18.171], [1.268, 3.091, 19.937], [9.044, 6.605, 20.285], [4.957, 1.394, 21.88], [4.958, 8.388, 21.878], [7.361, 6.638, 23.873], [2.103, 6.638, 23.879], [1.026, 9.945, 19.527], [7.677, 8.388, 22.054], [10.204, 1.392, 21.86], [3.889, 1.248, 18.059], [0.918, 6.798, 19.29], [10.205, 8.392, 21.862], [6.991, 1.308, 14.493], [0.823, 0.831, 13.876], [6.214, 8.386, 23.457], [7.798, 6.474, 18.572], [7.36, 3.139, 23.875], [0.956, 8.389, 23.45], [3.697, 6.63, 20.302], [3.546, 10.141, 22.362], [4.916, 10.141, 23.834], [7.883, 3.241, 16.415], [2.102, 10.139, 23.883], [2.5, 10.116, 18.159], [1.736, 9.127, 16.699], [5.058, 1.169, 19.687], [6.053, 9.872, 19.253], [10.163, 6.639, 23.816], [4.917, 6.64, 23.838], [7.646, 7.177, 11.201], [4.807, 8.388, 19.78], [4.057, 3.128, 20.043], [7.9, 7.053, 14.994], [1.388, 1.455, 17.959], [4.9, 5.091, 19.724], [8.794, 3.139, 22.342], [0.052, 1.386, 19.732], [2.429, 1.39, 22.067], [10.205, 4.886, 21.864], [9.158, 3.162, 20.184], [2.432, 8.392, 22.069], [4.955, 4.893, 21.879], [7.136, 6.9, 16.764], [10.161, 10.144, 23.816], [7.676, 1.388, 22.064], [9.092, 10.224, 20.184], [2.656, 3.15, 18.275], [9.35, 1.625, 18.142], [10.283, 5.192, 13.51], [0.451, 6.163, 11.57], [5.809, 8.643, 12.396], [7.22, 8.709, 14.143], [9.815, 7.065, 14.756], [2.203, 6.652, 17.32], [6.154, 6.917, 19.627], [8.911, 8.238, 18.271], [7.897, 10.292, 17.798], [2.809, 3.144, 16.011], [1.609, 8.514, 14.028], [4.35, 1.19, 14.644], [6.682, 1.811, 18.789], [8.671, 0.175, 13.682], [0.039, 1.912, 16.043], [9.342, 2.932, 14.049], [3.79, 4.914, 18.094]]}, "structure_after_r2SCAN": {"cell_angstrom": [10.5, 10.5, 29.0], "elements": "O O O O O Si Si O O O O O O O Si O O Si O O O Si Si Si Si O O Si O O O Si O Si O O O O O O O Si O O O Si O Si O O Si Si O O Si O Si O O Si Si O O O Si O Si O O Si O Si Hf Hf Hf Hf Hf O O O O Hf O O Hf O Hf Hf Hf O O O O Hf O Hf O O O O O O O O O O O O O O O Hf Hf O Hf O Hf O O O Hf O Hf O O O O Hf O Hf O Hf Hf Hf O O O O O O O O O Hf O La O La O O La O O La O Rb Rb O La La O O", "tags": "111011110011111000011110100010110000011011011000010000010010110001100001212121212122212122111222111222212211211212212212111122111111212212212211111111111111111111", "positions_angstrom": [[4.653, 7.232, 13.652], [2.375, 7.554, 10.229], [2.17, 4.869, 9.902], [6.349, 4.383, 5.596], [7.037, 8.836, 9.262], [4.338, 5.863, 12.885], [1.902, 6.143, 10.918], [5.435, 5.867, 11.608], [3.03, 7.819, 5.948], [0.044, 4.913, 8.326], [10.098, 0.372, 9.774], [6.443, 3.143, 12.7], [8.034, 9.605, 11.587], [1.83, 5.613, 14.954], [1.381, 2.011, 12.745], [4.617, 9.996, 6.116], [5.6, 1.878, 5.602], [1.66, 4.864, 8.382], [2.139, 3.711, 7.35], [2.787, 1.575, 12.073], [7.617, 4.546, 10.829], [2.673, 4.269, 14.654], [2.46, 8.845, 9.274], [7.954, 4.515, 5.86], [6.752, 5.882, 10.631], [3.749, 8.804, 8.297], [10.024, 2.492, 7.282], [2.183, 3.877, 5.729], [6.169, 2.69, 9.989], [4.959, 3.397, 7.675], [0.354, 2.22, 11.506], [7.094, 3.023, 11.271], [3.728, 3.622, 5.299], [8.817, 10.15, 5.996], [9.662, 0.844, 5.264], [1.021, 2.878, 5.134], [1.15, 9.013, 8.294], [4.794, 10.606, 11.515], [6.397, 6.358, 9.101], [2.187, 6.271, 7.787], [2.905, 5.931, 12.154], [3.517, 0.794, 10.851], [5.723, 0.973, 8.074], [9.584, 8.35, 9.695], [2.528, 10.128, 10.256], [6.803, 7.678, 8.147], [1.872, 5.429, 5.321], [10.202, 9.527, 8.778], [5.679, 7.827, 6.978], [1.683, 3.444, 13.536], [5.149, 3.364, 6.047], [10.038, 2.383, 5.654], [9.385, 9.998, 7.497], [8.171, 4.303, 7.475], [5.798, 0.552, 6.492], [3.775, 1.836, 9.615], [9.48, 3.697, 8.223], [8.848, 3.365, 5.114], [8.254, 1.81, 11.387], [4.233, 8.568, 6.783], [8.176, 8.536, 10.449], [9.328, 2.991, 9.607], [7.244, 10.468, 6.113], [8.555, 5.945, 5.343], [9.135, 7.288, 6.063], [4.136, 4.594, 13.918], [5.137, 2.265, 8.851], [8.223, 7.359, 7.422], [0.26, 7.228, 6.24], [1.817, 6.752, 6.276], [8.934, 8.699, 5.261], [9.662, 1.738, 10.54], [1.296, 1.625, 23.356], [8.328, 3.466, 18.329], [3.89, 3.375, 22.272], [10.518, 8.623, 19.694], [9.138, 6.875, 22.248], [9.458, 0.251, 15.803], [2.774, 5.124, 21.976], [9.491, 5.238, 18.135], [8.019, 5.126, 21.964], [7.556, 3.365, 14.51], [5.261, 3.379, 23.745], [7.703, 10.369, 23.782], [6.555, 1.623, 23.368], [3.982, 10.391, 20.149], [3.891, 6.877, 22.269], [0.414, 5.133, 19.563], [9.136, 10.375, 22.247], [2.447, 3.372, 23.793], [6.986, 4.88, 18.779], [7.709, 5.423, 14.08], [1.539, 4.8, 17.862], [6.556, 5.125, 23.365], [10.505, 3.374, 23.723], [1.3, 5.122, 23.358], [4.01, 8.641, 18.065], [1.58, 3.322, 19.849], [9.374, 6.832, 20.191], [5.3, 1.631, 21.786], [5.301, 8.625, 21.785], [7.704, 6.875, 23.779], [2.446, 6.875, 23.785], [1.345, 10.166, 19.43], [8.02, 8.624, 21.961], [10.547, 1.628, 21.767], [4.191, 1.485, 17.954], [1.249, 7.062, 19.194], [10.548, 8.629, 21.768], [7.051, 1.451, 14.74], [0.834, 0.936, 13.786], [6.557, 8.622, 23.363], [8.119, 6.716, 18.48], [7.704, 3.376, 23.781], [1.299, 8.626, 23.356], [4.018, 6.849, 20.182], [3.889, 10.378, 22.268], [5.26, 10.378, 23.74], [8.363, 3.44, 16.35], [2.445, 10.375, 23.789], [2.805, 10.36, 18.056], [2.069, 9.415, 16.564], [5.354, 1.417, 19.597], [6.35, 10.12, 19.195], [10.506, 6.876, 23.723], [5.26, 6.876, 23.745], [7.66, 7.144, 11.181], [5.12, 8.619, 19.69], [4.362, 3.362, 19.958], [7.762, 7.24, 14.85], [1.665, 1.682, 17.884], [5.225, 5.313, 19.613], [9.137, 3.376, 22.248], [0.368, 1.6, 19.64], [2.772, 1.627, 21.973], [10.548, 5.123, 21.77], [9.48, 3.406, 20.091], [2.775, 8.628, 21.975], [5.298, 5.13, 21.785], [7.342, 7.215, 16.724], [10.504, 10.381, 23.722], [8.019, 1.624, 21.97], [9.418, 10.455, 20.099], [2.925, 3.368, 18.2], [9.638, 1.818, 18.075], [10.241, 5.361, 13.496], [0.428, 6.177, 11.496], [5.754, 8.726, 12.247], [7.028, 8.923, 14.076], [9.637, 7.376, 14.457], [2.57, 6.863, 17.274], [6.474, 7.151, 19.539], [9.23, 8.464, 18.193], [8.152, 10.501, 17.744], [2.837, 3.269, 15.907], [1.582, 8.694, 13.988], [4.414, 1.206, 14.648], [6.969, 2.074, 18.705], [8.634, 0.274, 13.705], [0.211, 2.084, 15.948], [9.342, 3.035, 13.878], [4.147, 5.091, 17.954]]}, "run_times": ["melt and quench of 2 cells with the learned potential PET-MAD, 64 runs (162 atoms): 1,971 to 5,144 s each on 4 vCPUs (AMD EPYC, Intel Xeon).", "r²SCAN relaxation, 126 runs (162 atoms): 99 to 1,410 s each on 16 vCPUs (AMD EPYC, Intel Xeon).", "HSE06 single point, 4 runs (162 atoms): 381 to 1,614 s each on 16 vCPUs (AMD EPYC, Intel Xeon)."]}